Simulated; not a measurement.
{"formula": "GeAs2", "space_group": "Pbam", "property": "Bader charges", "method": {"name": "r²SCAN+rVV10, with Bader's analysis of the density", "program": "our DFT code", "known_error": "In our tests on over 100 crystals, our DFT code's and VASP's mean charges of an element differed by 0.01 e in the median, and by about 0.3 e at most, in perchlorates, where our DFT code's match a calculation with all the electrons."}, "notes": ["Sites are numbered by element in the order of the structure's list, and are given only where an element's atoms differ by 0.05 e or more.", "A Bader charge is not an oxidation state: in a salt it's usually smaller, and in an alloy it also counts how the atoms share the space.", "Our own script averages the atoms' charges, and gives any maximum of the density on a bond between two like atoms of a non-metal or metalloid to those atoms."], "caution": "The crystal's structure or ground state is in some doubt; see the notes after the results.", "values": {"mean_charges_e": {"Ge": 0.41, "As": -0.2}, "charges_of_unlike_sites_e": {"As1": -0.31, "As2": -0.08, "As3": -0.34, "As4": -0.08}, "mean_basin_volumes_Å3": {"Ge": 18.5, "As": 26.7}}, "structure": {"cell": {"a": 10.318, "b": 14.992, "c": 3.724}, "sites": [["Ge", "4g", 0.0835, 0.141, 0], ["Ge", "4h", 0.1993, 0.7672, 0.5], ["As", "4g", 0.1528, 0.2957, 0], ["As", "4g", 0.226, 0.5423, 0], ["As", "4h", 0.0576, 0.8985, 0.5], ["As", "4h", 0.1029, 0.6132, 0.5]], "relaxed_in": "r²SCAN+rVV10", "starting_structure": "a calculated one from the Materials Project"}, "ground_state": {"method": "r²SCAN+rVV10", "program": "our DFT code", "energy_above_hull_meV_per_atom": 0, "magnetic_order": "none"}, "notes_on_the_results": {"notes": ["The remaining notes are on the crystal's structure and ground state.", "At its size, the gap in r²SCAN+rVV10 is typically 20 to 40% too narrow, by our tests, and can be under half the real one."]}, "run_times": {"this_property": ["Our DFT code, r²SCAN+rVV10 single point with Bader charges (24 atoms, 72 k-points): 22 s on 16 vCPUs (AMD EPYC)."]}}